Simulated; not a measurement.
{"formula": "Y6Pt2Se3S", "space_group": "C2/m", "property": "orbital make-up of the electronic states", "method": {"name": "r²SCAN, with Löwdin's projections of the states", "program": "our DFT code", "known_error": "In our tests on 61 crystals, our DFT code and VASP agreed within 0.05 eV on a centre and 1 point on a share nine times in ten, but another choice of orbitals often changes a share by 10 to 60% of itself, and typically moves a centre by 0.1 eV, or by 0.3 for an early metal's d and 0.7 for a metal's p."}, "notes": ["Our DFT code projects the states on free atoms' orbitals, made orthogonal by Löwdin's method, and our own script averages over energy, so counts and shares are approximate.", "A shell's centre is the mean energy of the middle 80% of its filled states, over all its element's atoms, and its marks are the means around their 10% and 90% points. Its count includes its share of the bonds, so a formally empty shell has one too.", "Energies are from the Fermi level, and states are counted down to −12 eV, or −17 for Y 4d, Se 4p and S 3p. A shell may have gaps between its marks, so its centre is a mean and needn't be a level. Weight in a distant band can pull a mark far out, and the centre too.", "Densities of states are of both spins, and are converged to about 5%, except beside narrow peaks and in dips. Those at the Fermi level are averaged over about 0.1 eV, so beside a steep edge they take in its tail.", "The rest of the states lies in shells that aren't named, such as most elements' outer s, or in no orbital, as between the atoms. Most metals' empty p shells aren't projected on, so their neighbours' counts and shares take in part of that weight.", "The d shell of Y is wide enough to take in part of the neighbours' states, so its weight in the filled states and at the Fermi level can be too high.", "These states are calculated without spin–orbit coupling, which would split Pt 5d and Se 4p."], "structure": {"cell": {"a": 6.96, "b": 12.079, "c": 7.281, "beta": 108.48}, "sites": [["Y", "4i", 0.2375, 0, 0.2329], ["Y", "8j", 0.2473, 0.3301, 0.231], ["Pt", "4g", 0, 0.1672, 0], ["Se", "2c", 0, 0, 0.5], ["Se", "4h", 0, 0.3374, 0.5], ["S", "2b", 0, 0.5, 0]], "relaxed_in": "r²SCAN", "starting_structure": "a calculated one from the Alexandria database"}, "values": {"filled_shells": {"Y 4d": {"electrons_per_atom": 2.0, "centre_eV": -3.18, "lower_mark_eV": null, "upper_mark_eV": -0.3}, "Pt 5d": {"electrons_per_atom": 8.9, "centre_eV": -3.81, "lower_mark_eV": -4.5, "upper_mark_eV": -3.3}, "Se 4p": {"electrons_per_atom": 4.7, "centre_eV": -4.39, "lower_mark_eV": -5.6, "upper_mark_eV": -3.3}, "S 3p": {"electrons_per_atom": 4.7, "centre_eV": -4.86, "lower_mark_eV": -5.8, "upper_mark_eV": -3.6}}, "states_at_the_fermi_level_per_eV_per_atom": 0.5, "mean_states_per_eV_per_atom_in_ranges_from_the_fermi_level": {"−1.5 to 0 eV": 0.33, "−0.3 to 0 eV": 0.5, "0 to 0.3 eV": 0.54, "0 to 1.5 eV": 0.48}, "shares_at_the_fermi_level_percent": {"Y 4d": 71, "Se 4p": 5, "Pt 5d": 3, "S 3p": 1, "the rest": 21}, "states_at_the_fermi_level_per_eV_per_atom_of_its_element": {"Y 4d": 0.71, "Pt 5d": 0.091, "Se 4p": 0.091, "S 3p": 0.047}}, "ground_state": {"method": "r²SCAN", "program": "our DFT code", "energy_above_hull_meV_per_atom": 28, "magnetic_order": "none"}, "notes_on_the_results": {"notes": ["Part of Y 4d lies far down, among the s bands, which pull its lower mark down to −7.9 eV, so that isn't given as a value.", "Within 1.5 eV of the Fermi level the density of states, per eV and atom and averaged over about 0.1 eV, is highest (0.65) at +0.40 eV. It stays above half of that from −0.93 to +0.88 eV. Unaveraged, it is under 0.002, as in a gap or a very light band, from about −2.93 to −1.13 eV."]}, "run_times": {"this_property": ["Our DFT code, r²SCAN single point with density of states (12 atoms, 180 k-points, 1,440-point k-mesh for the density of states): 58 s on 16 vCPUs (AMD EPYC)."]}}